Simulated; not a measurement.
{"formula": "TeSe", "space_group": "P1", "property": "vacancy", "of": {"defect": "Te vacancy", "site": ["Te", "1a", 0, 0, 0], "charge": 0}, "method": {"name": "r²SCAN+rVV10 supercell, relaxed in a fixed cell", "program": "dft", "known_error": "In 25 pure metals the vacancy's energy was 0.3 eV from the measured one on average and up to 1.1 eV off, and five vacancies other than O's in compounds with a gap were 0.2 to 1.1 eV too low; no alloy or metallic compound was checked, and of magnetic compounds only two oxides, whose O vacancies were 0.3 and 0.9 eV too high."}, "notes": ["It is in a supercell of 60 atoms that repeats every 11.7 Å.", "In the compound the chemical potential of Te is at most its element's, and wherever it is lower, the vacancy costs less by as much.", "This functional tends to spread holes that may really be localised, with a distortion and a deep level, and no starting structure was made to localise a single one.", "Only the neutral defect was calculated, though in a crystal with a gap a charged one may cost less.", "An element's sites are numbered in the order in which the structure lists them.", "The values leave out spin–orbit coupling.", "The remaining notes are on the crystal's structure and ground state.", "Without spin–orbit coupling, a narrow gap in r²SCAN+rVV10 of a compound of Sb, Te, Hg or Tl can be too wide as well as too narrow.", "With spin–orbit coupling a gap in r²SCAN+rVV10 is usually too narrow, so it needn't be nearer the real one than the gap without."], "structure": {"cell": {"a": 4.314, "b": 4.361, "c": 10.986, "alpha": 89.07, "beta": 89.46, "gamma": 61.12}, "sites": [["Te", "1a", 0, 0, 0], ["Te", "1a", 0.0043, 0.9924, 0.5149], ["Te", "1a", 0.7362, 0.7229, 0.336], ["Se", "1a", 0.5047, 0.2229, 0.1666], ["Se", "1a", 0.504, 0.23, 0.6816], ["Se", "1a", 0.7339, 0.7725, 0.8357]], "relaxed_in": "r²SCAN+rVV10", "starting_structure": "a calculated one from the Materials Project"}, "values": {"formation_energy_with_its_atom_put_in_its_element_eV": 1.25, "the_same_with_no_atom_moved_eV": 1.59, "element_as": "trigonal Te (space group P3_121)", "change_of_net_moment_muB": 0.0}, "ground_state": {"method": "r²SCAN+rVV10", "program": "dft", "energy_above_hull_meV_per_atom": 2, "magnetic_order": "none"}, "notes_on_the_results": {"notes": ["Of the sites that DFT relaxed, the cheapest is Te1.", "Relaxing moves the nearest atoms: 2 Se by 0.12 Å inwards on average. The only distance that shortens by 0.4 Å or more, to under 3.6 Å, is Se–Te, from 3.34 to 2.94 Å.", "The crystal's gap in r²SCAN+rVV10 is 0.65 eV, and the vacancy leaves 2.0 holes in the valence band or near it. Electrons or holes crowd the band of so small a cell, and an estimate of that, 0.04 eV, has been taken off the energy.", "A learned potential (PET-OMat) gave DFT its first guesses, and found no other low minimum by pushing the atoms around this vacancy. From the undistorted crystal, DFT reached the same energy. 12 further starting structures for DFT had a new bond or two between the vacancy's anions, or one anion moved into the empty site. Those gave no clearly lower form. Also relaxed: Te3, 0.08 eV higher (its largest move is Te's 0.24 Å); Te1 from a starting structure with an anion in the empty site, 0.10 eV higher (its largest move is Se's 3.50 Å and its shortest new contact is Se–Se at 2.38 Å); Te1 from a starting structure with an anion in the empty site, 0.18 eV higher (its largest move is Se's 2.77 Å and its shortest new contact is Se–Se at 2.28 Å); Te2, 0.20 eV higher; Te1 from a starting structure with an anion in the empty site, 0.21 eV higher; Te1 from a starting structure with an anion in the empty site, 0.25 eV higher."]}, "run_times": {"this_property": ["The learned potential PET-OMat, relaxations of a supercell with a vacancy (59 atoms, 3 defect positions): 67 s on 16 vCPUs (AMD EPYC).", "r²SCAN+rVV10 relaxation in a fixed cell, 15 runs (8 k-points): from 62 s (59 atoms, 8 steps) to 3.2 min (59 atoms, spin-polarised, 8 steps) on 16 vCPUs, summing to 28 min.", "r²SCAN+rVV10 relaxation in a fixed cell, 5 runs (59 atoms, 8 k-points): from 6 s (8 steps) to 8 s (12 steps) on one H100 GPU, summing to 35 s.", "r²SCAN+rVV10 single point, 23 runs (59 atoms): from 25 s (8 k-points) to 5.0 min (8 k-points, spin-polarised) on 16 vCPUs, summing to 36 min.", "r²SCAN+rVV10 single point, 10 runs (59 atoms): from 5 s (8 k-points, spin-polarised) to 14 s (36 k-points, spin-polarised) on one H100 GPU, summing to 65 s.", "r²SCAN+rVV10 single point, 7 runs: from 10 s (6 atoms, 80 k-points) to 15 min (59 atoms, 8 k-points, spin-polarised) on 4 vCPUs, summing to 35 min.", "Together these used 20 vCPU-hours and 1.7 min of an H100.", "Its runs, timed or not, include those on the perfect crystal, but not any shared ones behind its element's energy."]}}